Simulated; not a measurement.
{"formula": "Co3MnTe4", "space_group": "P-43m", "property": "magnetocrystalline anisotropy and orbital moments", "method": {"name": "r²SCAN with spin–orbit coupling, in the projected form, by second variation, summed by tetrahedra, without the spins' canting", "program": "dft", "known_error": "On 20 ferromagnetic metals in our tests, given their measured structures and orders, it had the measured easy direction for 16 and the anisotropy constant within a factor of two for 10, but another order can reverse its sign. r²SCAN has no unique form for spins that can tilt. On 60 random magnets with small cells, in the DFT code but with smearing, older PAW data and coarser k-meshes, the spin–orbit part in its multicollinear form, which we trust less, differed from the projected form's by a median of 21%, and had the other sign for 6."}, "notes": ["The anisotropy is for 0 K, and includes the dipolar energy. We haven't tested the orbital moments against measurements.", "The remaining notes are on the crystal's structure and ground state.", "r²SCAN can give a metal moments that are too large, or that the real one lacks, and can choose the wrong order.", "r²SCAN puts the magnetic metals Cr, Fe and Co too low in energy beside many of their compounds, so this crystal's energy above the hull may be too high."], "caution": "The crystal's structure or ground state is in some doubt; see the notes after the results.", "structure": {"cell": {"a": 5.941}, "sites": [["Co", "3c", 0, 0.5, 0.5], ["Mn", "1b", 0.5, 0.5, 0.5], ["Te", "4e", 0.2405, 0.2405, 0.2405]], "relaxed_in": "r²SCAN", "starting_structure": "a guess, made by putting other elements into a known structure and scaling its cell"}, "values": {"anisotropy_constant_MJ_per_m3": 0.13, "anisotropy_energy_meV_per_magnetic_atom": 0.042, "easy_axis": "[110]", "hard_axis": "c", "direction_is_clear_of_the_k_point_error": false, "orbital_moments_μB": {"spins along [110]": {"Co": 0.119, "Mn": 0.048, "Te": 0.008}, "spins along [1 −1 0]": {"Co": 0.131, "Mn": 0.049, "Te": 0.007}}}, "ground_state": {"method": "r²SCAN", "program": "dft", "energy_above_hull_meV_per_atom": 125, "magnetic_order": "antiferromagnetic"}, "notes_on_the_results": {"notes": ["In the calculated order, spins are opposed in 5/6 of the Co–Mn pairs at 2.97 Å and in 1/3 of the Co–Co pairs at 4.20 Å. The real crystal's pattern can be another.", "Spin–orbit coupling is added to the collinear state by second variation. In r²SCAN the spin moments within atomic spheres are Co ±2.21; Mn ±3.93; Te ±0.09 and ±0.02 μB. The magnetic atoms are taken to be those of Co and Mn.", "The easiest direction comes out as [110]. Spins along [1 −1 0] cost 0.042 meV per magnetic atom more, and along c, the hardest, 0.450. The barrier between the first two is K = 0.128 MJ/m³, to within about 0.080 from the k-points and how they are summed. K is too near its error, so which direction is easier isn't settled. The order has less symmetry than the crystal, and this is for the domain whose spins are reversed by the shortest step along c and kept by that along a.", "In meV per magnetic atom, the energy along [1 −1 0] less that along [110] is made of +0.093 from spin–orbit coupling in second variation with smearing, −0.052 from removing the smearing and +0.001 from the dipolar fields between the atoms (without a sample's shape). Half the change in each element's spin–orbit energy is Co −0.122, Mn −0.001, Te +0.231. That splits what two elements cause together equally between them, and would add up to the first part if second order were exact. The shares leave out what removing the smearing adds, so they are at best a rough guide to which element causes the anisotropy.", "Orbital moments are means over a site's atoms, projected on orthogonalised (Löwdin) atomic orbitals, in second variation, and positive where parallel to the atom's spin.", "The dipolar part is summed over the spin density of the run without spin–orbit coupling. It leaves out each atom's field on itself, taking an atom to be all the points that lie nearest to it.", "In its projected form, r²SCAN sees the spin density only along the direction that is being tested, so a tilt of the spins away from that direction has no exchange field. Symmetry lets the spins cant when they lie along some of these directions. The projected form leaves out the energy of that canting, which can exceed the whole anisotropy, and reverse its sign.", "The finest k-mesh has 3,456 points. The directions' energies are summed on it by tetrahedra, which have no smearing but converge more slowly with the k-mesh. The density, the spin and orbital moments and the elements' shares have a Gaussian smearing of 0.1 eV. The PAW data and the cutoff, of 561 eV, are the defaults of the DFT code.", "The remaining notes are on the crystal's structure and ground state.", "Started from a learned potential's guess instead, DFT relaxes the crystal into another form, with space group Cm and 25.76 Å³ per atom, which is 6 meV per atom lower, and which the energy above the hull doesn't count.", "In its magnetic order, a distortion strains the crystal by up to 2.2% and shifts atoms by up to 0.08 Å, which is averaged out in the structure that is given.", "The ground state's bands, in r²SCAN, touch or overlap only slightly, and that functional can close a real gap."]}, "run_times": {"this_property": ["r²SCAN single point (16 atoms, 128 k-points, spin-polarised): 37 s on 8 vCPUs (Intel Xeon).", "NumPy and SciPy, dipolar sum over the spin density: 6 s on 8 vCPUs (Intel Xeon).", "r²SCAN single point with force-theorem magnetic anisotropy, continued from the converged state, 3 runs (16 atoms, 128 k-points, spin-polarised): from 4.5 min to 25 min (3,456-point k-mesh for the non-self-consistent bands) on 8 vCPUs (Intel Xeon), summing to 45 min.", "Together these used 6.0 vCPU-hours."]}}